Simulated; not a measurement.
{"formula": "MgSn(PO4)2", "space_group": "C2/m", "property": "Seebeck coefficient against doping and temperature", "of": {"carriers": "electrons"}, "method": {"name": "Boltzmann equation at a constant relaxation time, on HSE06's bands with spin–orbit coupling, as our own script fitted them to its levels and r²SCAN's", "program": "The DFT code and BoltzTraP2 26.3.1", "known_error": "In our only tests with gaps over 1 eV in r²SCAN, on three oxides and TiCoSb, whose gaps reach 2.2 eV, it fell short of all 14 measured coefficients, typically by a third."}, "notes": ["BoltzTraP2 interpolated the bands from 291 k-points that symmetry leaves distinct, and misses further points near the edges by about 1 meV.", "Each mass is that of one parabolic band with as many electrons and the same conductivity or Seebeck coefficient.", "The values without an axis are for grains of all orientations side by side. In so low a symmetry the axes are the conductivity's principal ones, which are found anew at each doping and temperature.", "While one sign of carrier conducts, the coefficient depends on how the relaxation time changes with energy, and not on its length. The second set of values has scattering in proportion to the density of states, which in doped crystals missed measurements by more, nearly always falling short, and sometimes had the wrong sign.", "The highest power factor is sought among the dopings of 10¹⁷ to 10²¹ per cm³ that give the coefficient the carriers' own sign, and leave the Fermi level within 0.5 eV of the gap.", "Doping only moves the Fermi level in the static crystal's bands, which is crude at 10²¹ per cm³. Phonon drag and polarons are left out, and whether the crystal can be so doped or so heated isn't calculated.", "The remaining notes are on the crystal's structure and ground state.", "The gap in r²SCAN is typically 20 to 30% too narrow, by our tests."], "caution": "Some of these results are doubtful; see the notes after them.", "values": {"net_doping_per_cm3": [1e+18, 1e+19, 1e+20, 1e+21], "seebeck_coefficient_microvolt_per_K": {"300 K": [-420, -228, -77, null], "600 K": [-510, -314, -137, null], "900 K": [-565, -368, -183, -61]}, "seebeck_coefficient_with_scattering_by_density_of_states_microvolt_per_K": {"300 K": [-370, -183, -47, null], "600 K": [-458, -264, -93, null], "900 K": [-509, -312, -129, 4]}, "seebeck_coefficient_by_axis_microvolt_per_K": {"best conducting": {"300 K": [-422, -229, -78, null], "600 K": [-514, -318, -141, null], "900 K": [-572, -375, -191, -83]}, "second": {"300 K": [-419, -227, -75, null], "600 K": [-508, -312, -134, null], "900 K": [-560, -363, -176, -39]}, "third": {"300 K": [-419, -227, -75, null], "600 K": [-508, -312, -134, null], "900 K": [-560, -363, -176, -38]}}, "conductivity_over_relaxation_time_1e18_per_ohm_m_s": {"300 K": [0.049, 0.49, 4.6, null], "600 K": [0.047, 0.47, 4.4, null], "900 K": [0.044, 0.44, 4.2, 29]}, "conductivity_over_relaxation_time_by_axis_1e18_per_ohm_m_s": {"best conducting": {"300 K": [0.061, 0.61, 5.8, null], "600 K": [0.059, 0.59, 5.7, null], "900 K": [0.057, 0.56, 5.5, 46]}, "second": {"300 K": [0.045, 0.44, 4.1, null], "600 K": [0.042, 0.42, 3.9, null], "900 K": [0.039, 0.38, 3.6, 22]}, "third": {"300 K": [0.043, 0.42, 3.9, null], "600 K": [0.04, 0.4, 3.7, null], "900 K": [0.037, 0.37, 3.5, 21]}}, "fermi_level_above_the_conduction_band_bottom_eV": {"300 K": [-0.06, 0.01, 0.13, null], "600 K": [-0.18, -0.05, 0.11, null], "900 K": [-0.32, -0.13, 0.08, 0.48]}, "conductivity_mass_in_electron_masses": {"300 K": [0.57, 0.58, 0.61, null], "600 K": [0.6, 0.6, 0.64, null], "900 K": [0.64, 0.64, 0.67, 0.96]}, "seebeck_mass_in_electron_masses": {"300 K": [0.56, 0.57, 0.57, null], "600 K": [0.57, 0.57, 0.58, null], "900 K": [0.58, 0.58, 0.59, 0.7]}, "highest_power_factor_over_relaxation_time_1e10_W_per_m_K2_s": {"300 K": 3.1, "600 K": 8.4, "900 K": 15}, "doping_at_that_power_factor_per_cm3": {"300 K": 3e+19, "600 K": 1e+20, "900 K": 2e+20}, "seebeck_coefficient_at_that_power_factor_microvolt_per_K": {"300 K": -137, "600 K": -137, "900 K": -140}, "gap_of_these_bands_eV": 4.94}, "structure": {"cell": {"a": 7.917, "b": 5.265, "c": 6.558, "beta": 91.28}, "sites": [["Mg", "2a", 0, 0, 0], ["Sn", "2c", 0, 0, 0.5], ["P", "4i", 0.3488, 0, 0.2544], ["O", "4i", 0.2432, 0, 0.0644], ["O", "4i", 0.2499, 0, 0.4537], ["O", "8j", 0.0347, 0.2584, 0.7385]], "relaxed_in": "r²SCAN", "starting_structure": "a calculated one, made by putting other elements into a structure from the Materials Project or the Crystallography Open Database and relaxing it with the learned potential PET-OMat"}, "ground_state": {"method": "r²SCAN", "program": "dft", "energy_above_hull_meV_per_atom": 11, "magnetic_order": "none"}, "notes_on_the_results": {"notes": ["The bands are r²SCAN's, corrected by a fit to HSE06's own levels at 53 k-points. Near the edges the fit misses a point that is left out of it by about 2 meV, on average.", "The bands have a gap of 4.94 eV, against a gap of 3.79 eV in r²SCAN with spin–orbit coupling.", "Within 0.3 eV of their bottom, the conduction bands have minima at Γ (one valley).", "A null Seebeck coefficient at one doping is where the Fermi level would lie over 0.5 eV beyond the gap, which wasn't calculated."]}, "run_times": {"this_property": ["r²SCAN+SOC single point with band energies, 6 runs (12 atoms, 75 k-points): from 8 s (bands at 3 k-points) to 18 s (bands at 102 k-points) on 16 vCPUs (AMD EPYC), summing to 80 s.", "Gaussian-process model of a hybrid's correction to the bands, 3 runs: 1 to 2 s each on 4 vCPUs (Intel Xeon), summing to 5 s.", "HSE06+SOC single point with band energies, 2 runs (12 atoms, 36 k-points, light settings): 44 s (bands at 18 k-points) and 57 s (bands at 22 k-points) on 16 vCPUs (AMD EPYC).", "BoltzTraP2, band interpolation and Boltzmann transport (12 atoms, 7 bands, 291 irreducible k-points): 6 s on 4 vCPUs (Intel Xeon).", "BoltzTraP2, band interpolation and search for valleys (12 atoms, 7 bands, 291 irreducible k-points): 3 s on 4 vCPUs (Intel Xeon).", "Together these used 49 vCPU-minutes."]}}